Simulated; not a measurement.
{"formula": "MnAl2WO8", "space_group": "Cmmm", "property": "magnetic ground state among collinear orders", "method": {"name": "r²SCAN+U (U = 1.7 eV on Mn and 3 eV on W)", "program": "dft", "known_error": "On oxides and halides with a U in our tests, it told rightly whether a magnet has a net moment or is an antiferromagnet in 158 of 184, missed measured ordered moments by 0.3 μB on average, and gave an order to 10 of 11 that really have none. Its competing phases and elements may have used one too. Put on one zero, their energies agreed within 0.13 meV per atom in nine of ten, but about one magnetic run in fifty ended in another state."}, "notes": ["The moments are spins alone, and a site's is that within a sphere whose radius is about 0.4 of its atom's shortest bond.", "The values with spin–orbit coupling rest on a further run, with no atom moved and the spins started along c. All the others leave it out.", "In our tests on oxides, the gap in r²SCAN with a U missed measured ones by 0.5 eV on average, and was about as often too wide as too narrow."], "caution": "Some of these results are doubtful; see the notes after them.", "values": {"magnetic_order": "antiferromagnetic", "kind_of_order_is_decided_in_this_method": true, "net_moment_μB_per_formula_unit": 0.0, "site_moments_μB": {"Mn": [2.58, -2.58]}, "with_spin_orbit": {"sizes_of_spin_moments_μB": {"Mn": 2.57}}, "without_it_on_the_same_k_points": {"sizes_of_spin_moments_μB": {"Mn": 2.57}}, "list_of_orders": [{"order": "the ground state's order (spins opposed in half of the Mn–Mn pairs at 4.48 Å and all at 5.75 Å)", "energy_meV_per_magnetic_atom": -4.6}, {"order": "spins opposed in half of the Mn–Mn pairs at 4.48 Å and none at 5.75 Å", "energy_meV_per_magnetic_atom": -3.6}, {"order": "spins opposed in all of the Mn–Mn pairs at 4.48 Å and all at 5.75 Å", "energy_meV_per_magnetic_atom": -2.4}, {"order": "spins opposed in none of the Mn–Mn pairs at 4.48 Å and all at 5.75 Å", "energy_meV_per_magnetic_atom": -1.3}, {"order": "parallel spins", "energy_meV_per_magnetic_atom": 0}]}, "structure": {"cell": {"a": 6.216, "b": 6.459, "c": 5.751}, "sites": [["Mn", "2a", 0, 0, 0], ["Al", "4l", 0, 0.5, 0.2413], ["W", "2d", 0, 0, 0.5], ["O", "4g", 0.3021, 0, 0], ["O", "4h", 0.3081, 0, 0.5], ["O", "8n", 0, 0.1958, 0.2522]], "relaxed_in": "r²SCAN+U (U = 1.7 eV on Mn and 3 eV on W)", "starting_structure": "a calculated one from the Alexandria database"}, "ground_state": {"method": "r²SCAN+U", "program": "dft", "energy_above_hull_meV_per_atom": 35}, "notes_on_the_results": {"notes": ["By their coarse meshes of k-points, the list's energies can be several meV off.", "Spins are opposed in half of the Mn–Mn pairs at 4.48 Å and in all at 5.75 Å. The spins form alternating (111) layers, 3.5 Å apart.", "This is the lowest state found from seven collinear starts. The list's distances and energies, per Mn, are from rougher runs with fewer k-points, on the structure relaxed from parallel spins. With the full k-points, and relaxed only where that promised a gain, this state lies 4.5 meV per Mn below parallel spins. Relaxing this order promised next to no gain, so its structure is the one to which the parallel start relaxed. The list leaves out further states, from −0.9 up."]}}